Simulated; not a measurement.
{"formula": "AuGaSn", "space_group": "P-1", "property": "electric field gradients and quadrupole couplings", "method": {"name": "r²SCAN", "program": "dft", "known_error": "These runs use's own PAW data, which differ from the ground state's."}, "notes": ["The gradients are for atoms at rest. Vzz is the tensor's principal value of largest size. A coupling is the size of eQVzz/h, for the isotope's tabulated quadrupole moment Q (Stone, IAEA, INDC(NDS)-0833, 2021).", "Spin–orbit coupling is left out, which can move the gradients at and beside Au and Sn. In our tests it moved some heavy elements' by next to nothing, and Bi's in Bi₂Se₃ by over half.", "The remaining notes are on the crystal's structure and ground state.", "r²SCAN puts grey tin, the reference for Sn, about 0.1 eV per atom too far below white tin, the metal (against the real difference in Mehl et al., arXiv:2010.07168). So a metal's formation energy can be about 0.1 eV too high for each Sn atom, as our fit to measured intermetallics also finds, with a wide scatter. That changes its energy above the hull only where elemental Sn is a competing phase."], "caution": "Some of these results are doubtful; see the notes after them.", "structure": {"cell": {"a": 4.432, "b": 5.046, "c": 6.489, "alpha": 71.03, "beta": 71.57, "gamma": 86.68}, "sites": [["Au", "2i", 0.2069, 0.1499, 0.2681], ["Ga", "2i", 0.391, 0.7182, 0.5487], ["Sn", "2i", 0.1837, 0.7305, 0.0603]], "relaxed_in": "r²SCAN", "starting_structure": "a calculated one from the Alexandria database"}, "values": {"sites": {"Au": {"Vzz_1e21_V_per_m2": -7.85, "asymmetry": 0.84, "Vzz_axis": "at 29° to its shortest bond (to Ga)", "isotope": "197Au", "quadrupole_coupling_size_MHz": 104, "highest_NQR_line_MHz": 57.6}, "Ga": {"Vzz_1e21_V_per_m2": -8.21, "asymmetry": 0.76, "isotope": "69Ga", "quadrupole_coupling_size_MHz": 33.9, "highest_NQR_line_MHz": 18.5}, "Sn": {"Vzz_1e21_V_per_m2": 5.28, "asymmetry": 0.64}}}, "ground_state": {"method": "r²SCAN", "program": "dft", "energy_above_hull_meV_per_atom": 66, "magnetic_order": "none"}, "notes_on_the_results": {"notes": ["By Löwdin's projections in the DFT code, Au's d orbitals hold 9.56 electrons, and dxy + dx²−y² − (dxz + dyz)/2 − dz² is +0.05, with z along the axis of Vzz. These counts move charge from anions to cations, so they compare only between sites with like neighbours, and to about 0.03 electron. A positive imbalance makes Vzz more positive, but uneven p orbitals, which aren't counted, often outweigh it.", "The gradient at Au is less sure than the known error says. Those of linear gold(I) were 11 to 38% too small, and those of square-planar gold(III) up to 1.9 mm/s off, most of all where the measured one is near zero.", "At Ga and Sn, a coarser mesh of k-points may change the gradient by up to a quarter, or by 0.04 × 10²¹ V/m² where it is small.", "Where the asymmetry is near 1, Vzz's sign and axis say little.", "The remaining notes are on the crystal's structure and ground state.", "Another structure of this formula, one from Alexandria in space group P4/nmm, lies 15 meV per atom below the crystal."]}, "run_times": {"this_property": ["r²SCAN single point with electric field gradients (6 atoms, 3,360 k-points): 35 s on 16 vCPUs (Intel Xeon).", "r²SCAN single point with electric field gradients on a coarser k-mesh as a check (6 atoms, 1,540 k-points): 42 s on 16 vCPUs (Intel Xeon).", "r²SCAN single point (6 atoms, 700 k-points): 15 s on 16 vCPUs (AMD EPYC).", "Together these used 25 vCPU-minutes."]}}